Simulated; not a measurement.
{"formula": "Eu2PI", "space_group": "R-3m", "property": "optical response and colour of a metal", "method": {"name": "r²SCAN+rVV10", "program": "dft", "known_error": "In our tests on 21 metals, its reflectance near 633 nm missed the measured one by 4 percentage points in the median, but by 19 to 28 in copper, TiN and AuAl₂, and in an earlier test by 38 in VN."}, "notes": ["The spectrum is that of independent particles, without local fields or spin–orbit coupling. The free electrons' damping isn't calculated, but taken as 0.1 eV. The transitions between bands are smeared by 0.1 eV, and their lifetimes, which would smooth peaks and dips, are left out.", "A reflectance is a flat surface's at normal incidence, and the colour is that of its mirror reflection in daylight. They and ε are means over polarisations. The film is free-standing and has that mean ε, and the sunlight is AM1.5G. The sphere is far smaller than the wavelength, and a value for a range is a mean over photon energy.", "These are the figures of the magnetic order that is given, and can change much with that order. The plasma energy and colour can be far off if the moments are false. r²SCAN+rVV10 misplaces the f levels of Eu, so the transitions from or to them are unreliable.", "The lowest plasmon is taken as the first energy at which ε₁ rises through zero with an ε₂ under 2, or under 5 if that zero is sharp. The strongest peak of energy loss can lie far higher. Over 8 eV ε₁ often grazes zero, so the plasmon can be many eV wide, and another zero could have counted. Its energy hasn't been tested against measurement.", "The remaining notes are on the crystal's structure and ground state.", "r²SCAN can make the volume of a compound of divalent Eu 5% too small."], "caution": "The crystal's structure or ground state is in some doubt; see the notes after the results.", "values": {"unscreened_plasma_energy_of_free_electrons_eV": 0.79, "least_unscreened_plasma_energy_over_polarisations_eV": 0.63, "polarisation_of_plasmon_and_onset": "across c", "lowest_plasmon_eV": 12.01, "interband_onset_eV": null, "reflectance_percent": {"450 nm": 24, "550 nm": 23, "633 nm": 21, "650 nm": 21}, "permittivity_at_633_nm": {"ε1": 6.6, "ε2": 2.4}, "interband_ε2": {"0.5 eV": 15, "0.75 eV": 9.1, "1 eV": 5.2, "1.25 eV": 2.4, "1.5 eV": 1.9, "2 eV": 2.5, "3 eV": 4.4, "5 eV": 5.8}, "colour_CIELAB": {"L*": 55, "a*": -1, "b*": -2, "C*": 2}, "sunlight_absorbed_by_an_opaque_piece_percent": 77, "daylight_through_a_10_nm_film_percent": 67, "width_of_hyperbolic_range_eV": 0.0, "absorption_of_a_small_sphere_in_water_um2_per_um3": {"400 to 700 nm": 8.2, "700 to 1350 nm": 6.0}, "mean_interband_ε2_from_800_to_2500_nm": 6.1}, "structure": {"cell": {"a": 4.354, "c": 22.654}, "sites": [["Eu", "6c", 0, 0, 0.2666], ["P", "3a", 0, 0, 0], ["I", "3b", 0, 0, 0.5]], "relaxed_in": "r²SCAN+rVV10", "starting_structure": "a measured one from the Crystallography Open Database"}, "ground_state": {"method": "r²SCAN+rVV10", "program": "dft", "energy_above_hull_meV_per_atom": 0, "magnetic_order": "ferromagnetic", "kind_of_order_is_decided_in_this_method": false}, "notes_on_the_results": {"notes": ["The DFT code found the electrons' ground state again for the spectrum, with its own PAW datasets, at the structure that an earlier build had relaxed. The spectrum's ε₁ includes, at each photon energy, the part from the empty bands above those that are summed, and from the atoms' cores where their datasets allow that.", "The free electrons' plasma energy is 0.79 eV (0.9 across c and 0.6 along c). The plasmon is given for light polarised across c, where the crystal conducts best. With the transitions between bands, the lowest plasmon lies at 12.01 eV, where that polarisation's ε₁ rises through zero and ε₂, with the free electrons' part, is 1.2.", "Up to 8 eV, the mean ε₂ of the transitions between bands has a local peak of 7.0 at 6.5 eV. For light polarised across c, the ε₂ of the transitions between bands is already over 1 at 0.3 eV, the lowest energy that is looked at, so no onset is given. A clear window, in which it stays under 1 just above the plasmon, is looked for only where the plasmon lies under 5 eV.", "Between 0.5 and 5 eV, a small sphere of it in water absorbs with its most prominent peak at 1.06 eV, where its cross-section for each volume is 9.7 μm² per μm³ and ε is 1.6 + 4.8i for the polarisation that absorbs most. By 5 eV that cross-section has risen further, to 36. The sphere's plasmon needs ε₁ near −3.5 and a small ε₂.", "From 7.17 eV to 7.77 eV, ε₁ is negative for one polarisation and positive for another. But to count as hyperbolic it has to be larger in size than ε₂ in both, and no such range is 0.05 eV wide. Within that stretch it comes nearest at 7.52 eV, where ε is −0.62 + 5.1i across c and 1.3 + 5.9i along c.", "The remaining notes are on the crystal's structure and ground state.", "Its volume ends 6% smaller than in the measured structure from which it began, which is beyond the usual error.", "The magnetic order is undecided, since the lowest states are too close to rank with confidence.", "r²SCAN puts europium's filled 4f states too high, which often closes a gap, and then makes its magnetic order unreliable. In that functional the crystal's electrons nearly fill whole bands, so the real one may well be a semiconductor.", "r²SCAN+rVV10 can choose the wrong magnetic order in a metal."]}, "run_times": {"this_property": ["r²SCAN+rVV10 single point with independent-particle optics (4 atoms, 2,048 k-points, 58 empty bands, k·p interpolation between the k-points, spin-polarised): 2.0 min on 16 vCPUs (Intel Xeon)."]}}